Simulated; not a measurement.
{"formula": "YbTe", "space_group": "Fm-3m", "property": "the optical frequencies, with the atoms that move in each", "method": {"name": "lattice dynamics at Γ, starting from the crystal as relaxed in vdW-DF3-opt2", "program": "VASP 6.6.1", "run_in": "vdW-DF3-opt2", "as_run": ["VASP calculated the vibrations at Γ from displacements in vdW-DF3-opt2, for the relaxed crystal."], "in_general": "The harmonic frequencies at the zone centre of the primitive cell are calculated in the ground state's own method and magnetic order, for a metal or an insulator. They leave out the longitudinal shift, anharmonicity and the rest of the zone, so they can't show that a crystal is stable. Against 15 or more crystals' measurements, r²SCAN's and HSE06's highest frequency was typically 2 or 3% off, more if soft. Our DFT code gives the force constants, or VASP the forces on displaced atoms, from which our own scripts take them. The scripts impose the crystal's symmetry and the acoustic sum rule, and find the modes."}, "notes": ["VASP calculated the vibrations at Γ from displacements in vdW-DF3-opt2, for the relaxed crystal."], "structure": {"cell": {"a": 6.216}, "sites": [["Yb", "4a", 0, 0, 0], ["Te", "4b", 0.5, 0.5, 0.5]], "relaxed_in": "vdW-DF3-opt2", "starting_structure": "a measured one from the Crystallography Open Database"}, "values": {"lowest_optical_vibration_at_Γ_in_cm⁻¹": 121, "highest_vibration_at_Γ_without_the_longitudinal_shift_in_cm⁻¹": 121}, "notes_on_the_results": {"notes": ["Optical vibrations at Γ in cm⁻¹: 121 (×3). Its kinetic energy is 58% Te and 42% Yb.", "Each element's frequency in cm⁻¹, if one of its atoms moved in every primitive cell, all in step, with the other atoms held, as a root mean square over sites and directions: Yb 79 and Te 92. The root mean square of all the frequencies at Γ, with the three acoustic ones as zero, is 86 cm⁻¹."]}, "run_times": {"this_calculation": ["VASP, vdW-DF3-opt2 forces in one displaced cell for Γ phonons, 2 runs (2 atoms, 15×15×15 k-mesh): 2.0 to 2.1 min each on 16 vCPUs (Intel Xeon)."]}}